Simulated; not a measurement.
{"step": "Mo(cyclo[CCHCHCHCH])(Cp)* → Mo(Cp)* + cyclo[CCHCHCHCH]*", "abbreviations": {"Cp": "cyclopentadienyl, C5H5"}, "face": "Mo(111)", "about": "Part of a network of reactions for the thermal atomic layer deposition of Mo on itself. The slab was cut from the crystal at rev-vdW-DF2's lattice (a = 3.149 Å), and is 9.7 Å thick, with its lowest 50% of atoms held. In rev-vdW-DF2 its surface energy is 8% above that of the lowest face that was tried, (110). In rev-vdW-DF2's tests of this slab with Cl, CO and an adatom, a finer k-mesh than the energies' moved an energy of adsorption by up to 0.03 eV (1.5%), a wider cell (where the site was the same) by 0.010 eV (0.6%), and more held layers by 0.06 eV (3.7%), where the percentages are of those energies' mean size.", "method": "Plane-wave PAW DFT in our DFT code. rev-vdW-DF2 made the structures and vibrations, from starts that learned potentials proposed, and r²SCAN+rVV10, optB88-vdW and RPBE are single points on those structures. optB88-vdW is close kin to rev-vdW-DF2, so their agreement shows little, and RPBE has no dispersion, so it binds large fragments too weakly. A star marks what is adsorbed. Each fragment is alone in its cell on a clean face, where a film that grows is crowded and rough. Energies are electronic, with no zero-point energy unless they say so. The slab is Mo108, with its lowest 54 atoms held, in a cell of 1.55 nm² by 27.5 Å, with a dipole correction. Its k-mesh is 2×2 shifted for structures and 2×2 shifted for energies, which are extrapolated from a Gaussian smearing of 0.2 eV. Each energy had a search for lower electronic states. rev-vdW-DF2's also tested for a magnet, and the other methods have spin only where it found one. Wavenumbers are with the slab held still, so by the reduced mass the stretch of a bond to one of its atoms is too low, by up to about half where that atom is much the lighter. Reactants and products are each at their lowest found, and apart, from runs that aren't among those timed here. Atoms count as bonded within 1.22 times the sum of their covalent radii plus 0.1 Å, and hollows of different stacking aren't told apart.", "search": "The learned potential PET-MAD began 32 scans, and refined the lowest, which it also tried at 24 other places. Another learned potential climbed from 32 copies of the lowest tops. A second search began from a low pose of Mo(cyclo[CCHCHCHCH])(Cp)* that DFT had relaxed. DFT tried 3 of the lowest paths, and a lower one may exist. Moves between sites and conformers are taken to be faster than the step. One calculator jumped between all these structures, which is the likely cause of any warning on its trajectory's energy.", "known_errors": ["Against 15 barriers of small molecules on Ru, Rh, Ir and NiAl, derived from measurements (three are those of functionals that match molecular beams, one of them RPBE), the mean absolute error was 0.41 eV (46% of the mean size) in rev-vdW-DF2, 0.50 (55%) in r²SCAN+rVV10, 0.35 (39%) in optB88-vdW and 0.16 (18%) in RPBE. On average rev-vdW-DF2 put the 7 from the gas 0.56 eV (77%) too low, the 5 splittings on the surface 0.29 eV (31%) too low and the 3 recombinations 0.28 eV (22%) too high. In rev-vdW-DF2, 29 differences between them of over 0.2 eV (0.87 on average) were 58% off, and 86% had the right sign. So rev-vdW-DF2 missed our pass mark (0.2 eV and 25%, with differences under 50% off and 85% right in sign). RPBE met it. Trends between faces are barely tested. No measured case had a halogen, a precursor or a large ligand, or was on Mo or a silicide.", "In all 26 whole reactions that were checked against tabulated enthalpies (of metal halides, carbonyls and RuO₄), all four methods put the way from the gaseous precursor to the film too far uphill, by a mean 1.6 to 1.9 eV a molecule (47% to 57% of the mean size). Their spread doesn't show this error, and how it's shared among the steps is unknown.", "A random 162 steps were searched again on PET-MAD alone, about three times as hard and from another seed. In rev-vdW-DF2 its top was over 0.1 eV lower (about 14% of a typical barrier) in 24, and that much higher in 11. Only 10 of the lower ones were converged saddles that lead to the products, and those were at most 0.5 eV lower.", "As a test of the program alone, VASP made r²SCAN+rVV10 single points on the same structures for 1099 steps of smaller fragments without spin. Its barriers differed from our DFT code's by a mean 0.004 eV (0.6% of their mean size), and by at most 0.03."], "outcome": "The top is a saddle that was converged on DFT's forces, with a negative curvature along its mode. DFT relaxations from its two sides gave the structures before and after it. Those could stop at 0.05 eV/Å, so either may be a shelf and no true minimum.", "top_above_the_reactants_eV": {"r²SCAN+rVV10": 0.94, "optB88-vdW": 0.93, "RPBE": 1.05}, "reaction_energy_eV": {"rev-vdW-DF2": -0.33, "r²SCAN+rVV10": -0.34, "optB88-vdW": -0.36, "RPBE": -0.76, "range": "0.43 eV, 96% of their mean size (0.03 eV without RPBE)", "signs": "agree"}, "rates": {"about": "By transition-state theory, at kT/h over the highest in free energy of the top and the two sides, with no tunnelling, diffusion or count of equivalent paths. Where two fragments meet, a constant is per site, and is to be multiplied by both coverages. The adsorbate's atoms vibrate harmonically on a rigid slab, with imaginary modes and those under 50 cm⁻¹ raised to that, which understates the entropy of what is loosely bound.", "°C": [200, 300, 400], "forward": {"rev-vdW-DF2_zero_point_change_to_the_top_eV": -0.09, "rev-vdW-DF2_prefactor_over_the_top_at_300_°C_per_s": "3.3e+12", "log10_rate_constant_per_s": {"rev-vdW-DF2": [4.0, 5.5, 6.5], "r²SCAN+rVV10": [3.4, 5.0, 6.2], "optB88-vdW": [3.5, 5.1, 6.2], "RPBE": [2.2, 4.1, 5.3], "range": [1.8, 1.4, 1.2], "range_without_RPBE": [0.6, 0.5, 0.3]}}, "backward": {"rev-vdW-DF2_zero_point_change_to_the_top_eV": -0.13, "rev-vdW-DF2_prefactor_over_the_top_at_300_°C_per_s": "7.7e+11", "log10_rate_constant_per_s": {"rev-vdW-DF2": [0.3, 2.4, 3.8], "r²SCAN+rVV10": [-0.4, 1.8, 3.3], "optB88-vdW": [-0.5, 1.7, 3.2], "RPBE": [-6.0, -2.9, -0.6], "range": [6.3, 5.3, 4.4], "range_without_RPBE": [0.8, 0.7, 0.6]}}}, "in_rev-vdW-DF2": {"apart": {"Mo(cyclo[CCHCHCHCH])(Cp)*": "Mo to 7 Mo; C to 1 Mo (×7); C to 2 Mo (×2)", "Mo(Cp)*": "Mo to 7 Mo", "cyclo[CCHCHCHCH]*": "C to 3 Mo; C to 2 Mo; C to 1 Mo (×3)"}, "along_the_path": {"before": {"eV_against_the_top_on_the_structures_mesh": -0.6, "parting_Mo1–C12_Å": 2.16, "bonded": "Mo to 7 Mo; C to 2 Mo (×4); C to 1 Mo (×4); H to 1 Mo"}, "top": {"eV_against_the_top_on_the_structures_mesh": 0.0, "parting_Mo1–C12_Å": 2.65, "bonded": "Mo to 7 Mo; C to 2 Mo (×4); C to 1 Mo (×4); H to 1 Mo (×2)"}, "after": {"eV_against_the_top_on_the_structures_mesh": -0.35, "parting_Mo1–C12_Å": 3.39, "bonded": "Mo to 7 Mo; C to 2 Mo (×2); C to 1 Mo (×6); H to 1 Mo; C to 3 Mo"}}, "at_the_top": {"bonds_to_the_slab_Å": {"Mo1–Mo(s)": [2.53, 2.62, 2.69, 2.79, 3.0, 3.04, 3.06], "C2–Mo(s)": [2.48, 2.61], "C8–Mo(s)": [2.54], "C10–Mo(s)": [2.24, 2.43], "H11–Mo(s)": [2.13], "C12–Mo(s)": [2.32, 2.41], "C13–Mo(s)": [2.67], "C15–Mo(s)": [2.45], "C17–Mo(s)": [2.32], "C19–Mo(s)": [2.48, 2.51], "H20–Mo(s)": [2.05]}, "own_bonds_Å": {"Mo1–C2": 2.48, "Mo1–C4": 2.21, "C2–C4": 1.47, "C4–C6": 1.44, "C6–C8": 1.41, "C2–C10": 1.51, "C8–C10": 1.48, "Mo1–C12": 2.65, "C12–C13": 1.47, "C13–C15": 1.41, "C15–C17": 1.43, "C12–C19": 1.48, "C17–C19": 1.45}, "bader_charge_e": -1.62, "bader_charges_e": {"Mo1": 0.36, "C2": -0.29, "C4": -0.22, "C6": -0.11, "C8": -0.15, "C10": -0.31, "C12": -0.51, "C13": -0.1, "C15": -0.13, "C17": -0.18, "C19": -0.23}, "work_function_eV": {"clean": 4.27, "with_it": 3.82}, "d_band_centre_of_the_bonded_atoms_when_clean_eV": -0.15, "largest_move_of_a_slab_atom_Å": 0.21, "wavenumbers_cm-1": "120i 90 98 109 138 151 162 169 188 189 216 260 276 306 323 558 561 568 581 638 681 706 737 753 754 777 786 813 837 840 878 896 927 929 959 1002 1020 1022 1042 1047 1075 1095 1135 1168 1235 1266 1283 1326 1362 1381 1386 2555 2690 2814 3076 3087 3100 3116 3118 3142", "structure_Å": "Mo1 0.00 0.00 0.92; C2 -2.28 -0.35 1.85; H3 -3.01 0.47 2.04; C4 -1.13 -0.52 2.75; H5 -0.82 0.18 3.53; C6 -0.83 -1.93 2.76; H7 -0.05 -2.38 3.37; C8 -1.80 -2.64 2.03; H9 -1.94 -3.72 2.08; C10 -2.83 -1.71 1.53; H11 -3.87 -1.87 1.96; C12 2.49 -0.68 1.50; C13 3.86 -0.57 2.03; H14 4.42 0.36 2.06; C15 4.33 -1.80 2.53; H16 5.28 -1.95 3.04; C17 3.36 -2.80 2.26; H18 3.32 -3.82 2.64; C19 2.25 -2.13 1.60; H20 1.28 -2.67 1.73; Mo(s) -0.06 0.05 -1.60; Mo(s) -2.32 -1.24 -0.60; Mo(s) -0.03 2.62 -0.66; Mo(s) 2.17 -1.25 -0.72; Mo(s) 2.16 1.28 0.14; Mo(s) -2.26 1.40 0.09; Mo(s) -0.05 -2.59 0.18; Mo(s) -4.59 -2.54 0.07; Mo(s) 4.29 -2.43 0.16"}}, "notes": ["Whatever has over nine atoms other than H is in a wider cell than the rest. Each energy is taken against its own cell's clean slab."], "doubts": ["Some of these results are doubtful; see the notes after them."], "notes_on_the_results": {"doubts": ["Mo(cyclo[CCHCHCHCH])(Cp)* has a ring that lies on the slab, and holds its Mo by only one carbon, so it's well on the way to splitting."]}, "run_times": ["a search for a fragment's poses with the learned potential PET-MAD (128 atoms): 1,702 s on 16 vCPUs (AMD EPYC).", "a search for a step's saddles with the learned potential PET-MAD, 3 runs (128 atoms): 1,001 to 2,675 s each on 16 vCPUs (AMD EPYC).", "rev-vdW-DF2 search for a saddle and its ends in our DFT code, with the learned potential PET-MAD choosing the steps, 4 runs (128 atoms): 1,539 to 5,196 s each on 16 vCPUs (AMD EPYC, Intel Xeon).", "rev-vdW-DF2 relaxation of a slab in our DFT code (108 atoms): 110 s on 16 vCPUs (AMD EPYC).", "rev-vdW-DF2 single point on a slab in our DFT code, with a search for lower electronic states, 3 runs (108 to 128 atoms): 54 to 739 s each on 16 vCPUs (AMD EPYC).", "r²SCAN+rVV10 single point on a slab in our DFT code, with a search for lower electronic states, 2 runs (108 to 128 atoms): 330 to 356 s each on 16 vCPUs (Intel Xeon).", "optB88-vdW single point on a slab in our DFT code, with a search for lower electronic states, 2 runs (108 to 128 atoms): 64 to 107 s each on 16 vCPUs (AMD EPYC).", "RPBE single point on a slab in our DFT code, with a search for lower electronic states, 2 runs (108 to 128 atoms): 64 to 70 s each on 16 vCPUs (AMD EPYC).", "searches for saddles and their ends with a learned potential, and not DFT (128 atoms): 33 s on one shared H100.", "rev-vdW-DF2 force constants of an adsorbate by finite differences in our DFT code, 4 runs (128 atoms): 1,067 to 4,095 s each on 16 vCPUs (AMD EPYC, Intel Xeon)."]}